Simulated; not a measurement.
{"formula": "C22H24N2O6", "space_group": "P-1", "property": "band gap under pressure", "method": {"name": "r²SCAN+rVV10, from cells of slightly less and more volume with the shape and atoms relaxed, at 0 K", "program": "dft", "known_error": "In our tests of r²SCAN on nine mostly stiff crystals without moments, the gap's dE/d ln V was on average 1.0 eV from the measured one and its dE/dP 7 meV per GPa, though a soft crystal's error per GPa can be many times that."}, "notes": ["Its molecules, chains or layers are only weakly bound to one another, so the modulus, and any slope per GPa, is rough."], "caution": "Some of these results are doubtful; see the notes after them.", "values": {"gap_slope_with_pressure_meV_per_GPa": -147, "gap_slope_with_log_volume_eV": 2.15, "least_direct_gap_slope_with_log_volume_eV": 0.54, "hydrostatic_bulk_modulus_GPa": 14.7}, "structure": {"cell": {"a": 4.972, "b": 5.245, "c": 17.229, "alpha": 93.62, "beta": 89.08, "gamma": 102.09}, "sites": [["C", "2i", 0.0255, 0.3153, 0.2693], ["C", "2i", 0.0837, 0.8329, 0.9436], ["C", "2i", 0.0952, 1.0062, 0.0725], ["C", "2i", 0.1051, 0.9156, 0.683], ["C", "2i", 0.1133, 0.8282, 0.597], ["C", "2i", 0.1268, 0.6836, 0.87], ["C", "2i", 0.1695, 0.0479, 0.1548], ["C", "2i", 0.1718, 0.3021, 0.4334], ["C", "2i", 0.1865, 0.8333, 0.0186], ["C", "2i", 0.2971, 0.5325, 0.3854], ["C", "2i", 0.3114, 0.4459, 0.2994], ["H", "2i", 0.0183, 0.9345, 0.3088], ["H", "2i", 0.1056, 0.5404, 0.7277], ["H", "2i", 0.1605, 0.3661, 0.4947], ["H", "2i", 0.2032, 0.9943, 0.563], ["H", "2i", 0.1714, 0.6815, 0.3928], ["H", "2i", 0.249, 0.6886, 0.5892], ["H", "2i", 0.3112, 0.0012, 0.7052], ["H", "2i", 0.3047, 0.1591, 0.4298], ["H", "2i", 0.3976, 0.6096, 0.2645], ["H", "2i", 0.4123, 0.7132, 0.0905], ["H", "2i", 0.4442, 0.3044, 0.2922], ["H", "2i", 0.5027, 0.6261, 0.4065], ["O", "2i", 0.2649, 0.52, 0.8576], ["O", "2i", 0.3258, 0.9395, 0.1883], ["O", "2i", 0.3568, 0.6803, 0.036], ["N", "2i", 0.0307, 0.2325, 0.1868]], "relaxed_in": "r²SCAN+rVV10", "starting_structure": "a measured one from the Crystallography Open Database"}, "ground_state": {"method": "r²SCAN+rVV10", "program": "dft", "energy_above_hull_meV_per_atom": 147, "band_gap_eV": 1.53, "magnetic_order": "none"}, "notes_on_the_results": {"notes": ["With 2% less and more volume (steps of 0.02 in ln V), and the shape and atoms relaxed, the pressure changes by +0.32 and −0.27 GPa, which is a bulk modulus of 14.7 GPa. Each 1% of volume changes a by 0.42%, b by 0.27% and c by 0.26%, and the angles too.", "The r²SCAN+rVV10 gap changes by −43 meV when squeezed and by +43 meV when stretched, so dE/d ln V is 2.15 eV and dE/dP is −146.7 meV per GPa.", "The least direct gap changes by −11 meV when squeezed and by +11 meV when stretched, so its dE/d ln V is 0.54 eV and its dE/dP is −36.8 meV per GPa.", "A slope of under 1 eV in the volume is within the method's error, so even its sign is unsure.", "The remaining notes are on the crystal's structure and ground state.", "Its volume ends 5% smaller than in the measured structure from which it began. The calculation leaves out thermal and zero-point expansion.", "In our tests on crystals of molecules, so narrow a gap in r²SCAN+rVV10 was typically 25 to 40% narrower than HSE06's, which may itself be too narrow."]}, "run_times": {"this_property": ["r²SCAN+rVV10 relaxation in a fixed cell, 11 runs (54 atoms, 98 k-points): from 28 s (1 step) to 2.2 min (7 steps) on 16 vCPUs (Intel Xeon), summing to 14 min.", "r²SCAN+rVV10 single point with band energies, 3 runs (54 atoms, 24 k-points, bands at 49 k-points): 14 to 23 s each on 16 vCPUs (Intel Xeon), summing to 53 s.", "Together these used 3.9 vCPU-hours."]}}